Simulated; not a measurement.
{"formula": "C13H9NO4", "space_group": "P-1", "property": "orbital make-up of the electronic states", "method": {"name": "r²SCAN+rVV10, with Löwdin's projections of the states", "program": "our DFT code", "known_error": "In our tests on 61 crystals, our DFT code and VASP agreed within 0.05 eV on a centre and 1 point on a share nine times in ten, but another choice of orbitals often changes a share by 10 to 60% of itself, and typically moves a centre by 0.1 eV, or by 0.3 for an early metal's d and 0.7 for a metal's p."}, "notes": ["Our DFT code projects the states on free atoms' orbitals, made orthogonal by Löwdin's method, and our own script averages over energy, so counts and shares are approximate.", "A shell's centre is the mean energy of the middle 80% of its filled states, over all its element's atoms, and its marks are the means around their 10% and 90% points. Its count includes its share of the bonds, so a formally empty shell has one too.", "What a shell has below the lowest energy that is counted, as in the 2s bands of N, O and F, is left out, so its count can be short.", "Energies are from the valence-band top, and states are counted down to −12 eV. A shell may have gaps between its marks, so its centre is a mean and needn't be a level. Weight in a distant band can pull a mark far out, and the centre too.", "The shares of the highest filled and the lowest empty state are means over any states that are degenerate with them. Those within 0.3 eV can differ, since a flatter band nearby can outweigh that state.", "The rest of the states lies in shells that aren't named, such as most elements' outer s, or in no orbital, as between the atoms."], "caution": "The crystal's structure or ground state is in some doubt; see the notes after the results.", "values": {"filled_shells": {"C 2p": {"electrons_per_atom": 2.6, "centre_eV": -5.79, "lower_mark_eV": -9.9, "upper_mark_eV": -2.0}, "H 1s": {"electrons_per_atom": 0.7, "centre_eV": -6.49, "lower_mark_eV": -9.9, "upper_mark_eV": -4.0}, "O 2p": {"electrons_per_atom": 4.2, "centre_eV": -5.17, "lower_mark_eV": -9.4, "upper_mark_eV": -2.2}, "N 2p": {"electrons_per_atom": 1.9, "centre_eV": -8.88, "lower_mark_eV": -9.7, "upper_mark_eV": -6.7}}, "shares_within_0.3_eV_of_the_valence_band_top_percent": {"C 2p": 70, "O 2p": 26, "N 2p": 2, "H 1s": 1, "the rest": 1}, "shares_within_0.3_eV_of_the_conduction_band_bottom_percent": {"C 2p": 41, "O 2p": 36, "N 2p": 19, "H 1s": 1, "the rest": 2}, "shares_of_the_highest_filled_state_percent": {"C 2p": 73, "O 2p": 24, "N 2p": 2, "H 1s": 1, "the rest": 1}, "shares_of_the_lowest_empty_state_percent": {"C 2p": 39, "O 2p": 38, "N 2p": 20, "the rest": 3}}, "structure": {"cell": {"a": 6.867, "b": 8.591, "c": 9.353, "alpha": 68.68, "beta": 79.23, "gamma": 75.98}, "sites": [["C", "2i", 0.0145, 0.3533, 0.2248], ["C", "2i", 0.0164, 0.7728, 0.4527], ["C", "2i", 0.0303, 0.8393, 0.2908], ["C", "2i", 0.1354, 0.3237, 0.4618], ["C", "2i", 0.1355, 0.7384, 0.6934], ["C", "2i", 0.1493, 0.3841, 0.3017], ["C", "2i", 0.1544, 0.8053, 0.5283], ["C", "2i", 0.1708, 0.9369, 0.2049], ["C", "2i", 0.2356, 0.29, 0.7041], ["C", "2i", 0.2613, 0.3551, 0.5482], ["C", "2i", 0.2691, 0.6997, 0.9227], ["C", "2i", 0.2998, 0.9035, 0.4405], ["C", "2i", 0.3056, 0.9685, 0.2821], ["H", "2i", 0.0327, 0.3964, 0.1001], ["H", "2i", 0.1244, 0.7439, 0.9813], ["H", "2i", 0.1755, 0.9899, 0.0803], ["H", "2i", 0.2665, 0.4553, 0.2371], ["H", "2i", 0.2995, 0.5609, 0.9561], ["H", "2i", 0.3758, 0.4314, 0.4919], ["H", "2i", 0.3904, 0.74, 0.952], ["H", "2i", 0.4046, 0.9271, 0.4996], ["H", "2i", 0.4151, 0.0467, 0.2144], ["O", "2i", 0.1007, 0.1903, 0.7882], ["O", "2i", 0.2696, 0.7739, 0.7587], ["O", "2i", 0.3158, 0.2562, 0.9403], ["O", "2i", 0.4779, 0.4129, 0.7356], ["N", "2i", 0.35, 0.3214, 0.7982]], "relaxed_in": "r²SCAN+rVV10", "starting_structure": "a measured one from the Crystallography Open Database"}, "ground_state": {"method": "r²SCAN+rVV10", "program": "our DFT code", "energy_above_hull_meV_per_atom": 372, "magnetic_order": "none"}, "notes_on_the_results": {"notes": ["The remaining notes are on the crystal's structure and ground state.", "Its volume ends 7% smaller than in the measured structure from which it began. The calculation leaves out thermal and zero-point expansion.", "In our tests on crystals of molecules, so narrow a gap in r²SCAN+rVV10 was typically 25 to 40% narrower than HSE06's, which may itself be too narrow."]}, "run_times": {"this_property": ["Our DFT code, r²SCAN+rVV10 single point with density of states (54 atoms, 48 k-points, 441-point k-mesh for the density of states): 4.2 min on 16 vCPUs (Intel Xeon)."]}}